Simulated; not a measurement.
{"formula": "ScZrPdAu", "space_group": "F-43m", "property": "plasma frequency and Fermi velocity", "method": {"name": "r²SCAN", "program": "The DFT code and BoltzTraP2 26.3.1", "known_error": "In our tests on 28 metals, its plasma frequencies missed the measured ones by 13% in the median and were mostly too high, most of all in the magnets Fe and FeSn, at 1.7 and 2.6 times the measured."}, "notes": ["BoltzTraP2 interpolated the bands from 220 irreducible k-points. The sums over the Fermi surface are at 300 K, without spin–orbit coupling. The plasma frequency is Drude's, unscreened. All electrons are taken to have one mean free path λ, which isn't calculated. Correlations that make electrons heavier are left out."], "structure": {"cell": {"a": 6.724}, "sites": [["Sc", "4a", 0, 0, 0], ["Zr", "4b", 0.5, 0.5, 0.5], ["Pd", "4c", 0.25, 0.25, 0.25], ["Au", "4d", 0.75, 0.75, 0.75]], "relaxed_in": "r²SCAN", "starting_structure": "a calculated one from the Alexandria database"}, "values": {"plasma_frequency_eV": 5.01, "rms_fermi_velocity_1e5_m_per_s": 4.5, "resistivity_times_mean_free_path_1e-16_ohm_m2": 9.12}, "ground_state": {"method": "r²SCAN", "program": "dft", "energy_above_hull_meV_per_atom": 79, "magnetic_order": "none"}, "notes_on_the_results": {"notes": ["On their own k-mesh, these sums have 0.90 states per eV and atom at the Fermi level."]}, "run_times": {"this_property": ["r²SCAN single point with band energies, 5 runs (4 atoms, 8×8×8 k-mesh): from 11 s (bands at 45 k-points) to 38 s (bands at 320 k-points) on 4 vCPUs (Intel Xeon), summing to 1.9 min.", "BoltzTraP2, band interpolation and Boltzmann transport, 3 runs (4 atoms, 4 bands): from 6 s (220 irreducible k-points) to 8 s (104 irreducible k-points) on 4 vCPUs (AMD EPYC), summing to 21 s.", "Together these used 8.9 vCPU-minutes."]}}